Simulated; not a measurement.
{"formula": "Y2InSi", "space_group": "P2_1/m", "property": "relaxed structure and formation energy", "method": {"name": "r²SCAN", "program": "dft", "known_error": "On alloys and other crystals with few anions or none in our tests, it missed measured formation enthalpies by 0.05 eV per atom and volumes by 1.5% on average. Its competing phases and elements may have used any of our builds. Put on one zero, their energies agreed within 0.13 meV per atom in nine of ten, but about one magnetic run in fifty ended in another state."}, "notes": ["A learned potential took the relaxation's first steps, and DFT finished it. No distortion of lower symmetry was looked for, except any that an order of spins or orbitals brings, so the crystal may be unstable against one.", "The hull is built from a list of measured and predicted phases of these elements, in the same method. Most of those were relaxed by a learned potential and then loosely by DFT, which in a few left the potential's cell as it was.", "In our tests the cohesive energies of 22 transition metals missed by 0.4 eV per atom on average, and a compound carries its elements' errors in proportion.", "The states at the Fermi level are averaged over about 0.1 eV.", "A label such as Y1 counts that element's sites, in the structure's order.", "The formation energy is relative to hcp Y (ferromagnetic in r²SCAN, unlike the real metal; the moments lower that metal by about 40 meV per Y atom), tetragonal In and diamond Si.", "Our list of phases has no other structure of this formula, so none was compared."], "values": {"formation_energy_eV_per_atom": -0.731, "energy_above_hull_meV_per_atom": 41, "cohesive_energy_eV_per_atom": 4.56, "band_gap_eV": 0.0, "states_at_fermi_level_per_eV_per_atom": 0.64, "unenhanced_sommerfeld_coefficient_mJ_per_K2_per_mol_of_atoms": 1.52, "density_g_per_cm3": 5.31, "volume_Å3_per_atom": 25.05, "magnetic_order": "none", "dimensions_of_bonding": 3, "is_polar": false, "nearest_neighbours_Å": {"In–Si": 2.74, "Y–Si": 3.0}, "neighbours": {"Y1": "3 Si (2 at 3.00 and 1 at 3.37 Å), 4 In (1 at 3.12, 2 at 3.16 and 1 at 3.22 Å) and 2 Y at 3.63 Å", "Y2": "4 Si (2 at 3.00, 1 at 3.04 and 1 at 3.41 Å), 3 In (2 at 3.16 and 1 at 3.26 Å) and 6 Y (2 at 3.74, 2 at 3.77 and 2 at 3.86 Å)", "In": "2 Si at 2.74 Å (96° apart) and 7 Y at 3.12 to 3.26 Å", "Si": "2 In at 2.74 Å and 7 Y at 3.00 to 3.41 Å"}, "lowest_mixture_of_other_formulas": [{"formula": "Y11In6Si4", "space_group": "I4/mmm", "share_of_atoms": 0.618, "formation_energy_eV_per_atom": -0.746, "structure_is_from": "the Materials Project"}, {"formula": "YSi", "space_group": "Cmcm", "share_of_atoms": 0.265, "formation_energy_eV_per_atom": -0.9, "structure_is_from": "the Materials Project"}, {"formula": "Y3In5", "space_group": "Pnma", "share_of_atoms": 0.118, "formation_energy_eV_per_atom": -0.621, "structure_is_from": "the Materials Project"}], "energy_above_that_mixture_meV_per_atom": 41}, "structure": {"cell": {"a": 5.982, "b": 4.07, "c": 8.634, "beta": 107.54}, "sites": [["Y", "2e", 0.1899, 0.25, 0.4185], ["Y", "2e", 0.7253, 0.25, 0.9398], ["In", "2e", 0.6248, 0.25, 0.2905], ["Si", "2e", 0.1278, 0.25, 0.7936]], "relaxed_in": "r²SCAN", "before_relaxation": {"source": "a guess, made by putting other elements into a known structure and scaling its cell", "space_group": "P2_1/m", "cell": {"a": 5.955, "b": 4.074, "c": 8.651, "beta": 107.73}, "sites": [["Y", "2e", 0.2048, 0.25, 0.4266], ["Y", "2e", 0.7153, 0.25, 0.9323], ["In", "2e", 0.6345, 0.25, 0.2885], ["Si", "2e", 0.1391, 0.25, 0.7888]]}}, "notes_on_the_results": {"notes": ["No lower state came from starting with parallel or opposed spins. The first, coarse run had moments, which died in the relaxation."]}, "run_times": {"relaxation_and_ground_state": ["The learned potential PET-MAD, first guess at the structure, which DFT may not use (8 atoms): 11 s on 4 vCPUs (AMD EPYC).", "r²SCAN single point, 9 runs (8 atoms): from 13 s (168 k-points, light settings) to 39 s (168 k-points, spin-polarised, light settings) on 4 vCPUs (AMD EPYC), summing to 3.5 min.", "r²SCAN single point, 3 runs: from 9 s (8 atoms, 420 k-points) to 16 s (16 atoms, 84 k-points, spin-polarised, light settings) on 16 vCPUs (AMD EPYC), summing to 36 s.", "r²SCAN relaxation, 2 runs (8 atoms, 200 k-points, spin-polarised, 5 steps): 24 to 33 s each on 16 vCPUs (AMD EPYC).", "r²SCAN single point with band energies (8 atoms, 240 k-points, bands at 317 k-points): 14 s on 16 vCPUs (AMD EPYC).", "Together these used 43 vCPU-minutes."]}}